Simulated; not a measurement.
{"formula": "Bi4Se3S3", "space_group": "Pmc2_1", "property": "point defect", "of": {"defect": "interstitial Se"}, "method": {"name": "r²SCAN+rVV10 supercell at one k-point, searched from several starting structures in PBEsol, corrected for its size, and set against HSE06's band edges", "program": "VASP 6.6.1, with our DFT code for the band edges and the permittivity, and pydefect 0.10.1 for the correction", "known_error": "This sort of defect wasn't checked systematically, but donors' levels deeper than 0.1 eV were 0.4 eV from measured ones on average, and anion vacancies' 0.6 eV; formation energies were 0.5 eV off for Schottky and Frenkel pairs, nearly all in halides, and a like calculation of neutral oxygen vacancies was 0.8 eV off."}, "notes": ["Charges from +4 to −2 were calculated, in a supercell of 60 atoms whose images lie 11.3 Å apart. There, at one mean-value k-point, away from Γ, VASP relaxed 34 defect structures with PBEsol, and then, with r²SCAN+rVV10, the best at each charge that the defect held. A relaxation stops, often at its first step in the second functional, once it is predicted to gain under 4 meV more in the first or 8 meV in the second, and that gain is counted. One that runs out of steps may have up to 50 meV left. The size correction (after Kumagai and Oba) uses a static permittivity of 20 to 107 by axis.", "Each charge's spin was chosen at a k-point that splits degenerate levels, and in PBEsol unless another came close there, so a higher one may be the true one. Only its likeliest places were calculated, so a lower one may have been missed. Only the nearest neighbours are listed, so longer bonds may be left out.", "The remaining notes are on the crystal's structure and ground state.", "Without spin–orbit coupling, the gap in r²SCAN+rVV10 of a compound of Pb, Bi or Po can be far wider than the real one, as it is in PbTe and Bi₂Te₃.", "With spin–orbit coupling a gap in r²SCAN+rVV10 is usually too narrow, so it needn't be nearer the real one than the gap without."], "values": {"host_band_gap_eV": 1.68, "stable_charges": [4, 2, 0, -2], "further_charges_may_be_stable": true, "transition_levels": [{"charges": "+4/+2", "above_valence_band_eV": 0.28, "below_conduction_band_eV": 1.41}, {"charges": "+2/0", "above_valence_band_eV": 0.8, "below_conduction_band_eV": 0.89}, {"charges": "0/-2", "above_valence_band_eV": 1.46, "below_conduction_band_eV": 0.22}], "formation_energy_with_fermi_level_at_valence_band_top_eV": {"+4": -0.97, "+3": -0.66, "+2": -0.42, "+1": 0.94, "0": 1.17, "-1": 3.03, "-2": 4.1}, "formation_energy_with_fermi_level_in_mid_gap_eV": 1.17, "growth_for_these_energies": {"favours_the_defect": "most", "chemical_potentials_from_elements_at_0_K_eV": {"Se": 0.0}, "in_equilibrium_with": ["the phases into which the crystal would decompose, in its place", "elemental Se"]}, "opposite_growth": {"chemical_potentials_from_elements_at_0_K_eV": {"Se": -0.73}, "in_equilibrium_with": ["the phases into which the crystal would decompose, in its place", "elemental Bi", "solid Bi₂S₃ from the Materials Project", "solid Bi₂Se₂S (structure by analogy)"], "adds_to_formation_energy_eV": 0.74}, "capture_of_a_carrier": {"charge_before": -2, "captures": "hole", "zero_phonon_line_eV": 1.07, "relaxation_energy_eV": 0.41, "mean_phonon_energy_meV": 17, "huang_rhys_factor": 24.3, "classical_barrier_to_nonradiative_capture_eV": 0.26, "emission_peak_if_radiative_eV": 0.65, "emission_width_at_300_K_eV": 0.35}}, "structure": {"cell": {"a": 4.062, "b": 11.312, "c": 11.572}, "sites": [["Bi", "2a", 0, 0.0877, 0], ["Bi", "2a", 0, 0.2911, 0.3265], ["Bi", "2b", 0.5, 0.2114, 0.6505], ["Bi", "2b", 0.5, 0.4215, 0.9702], ["Se", "2a", 0, 0.0469, 0.7099], ["Se", "2a", 0, 0.3846, 0.5433], ["Se", "2b", 0.5, 0.1177, 0.4337], ["S", "2a", 0, 0.3075, 0.8651], ["S", "2b", 0.5, 0.1991, 0.1063], ["S", "2b", 0.5, 0.4456, 0.2738]], "relaxed_in": "r²SCAN+rVV10", "starting_structure": "a calculated one from the Materials Project"}, "ground_state": {"method": "r²SCAN+rVV10", "program": "our DFT code", "energy_above_hull_meV_per_atom": 11, "magnetic_order": "none"}, "notes_on_the_results": {"notes": ["Aligned by the mean electrostatic potential, HSE06's valence-band top lies 0.23 eV below r²SCAN+rVV10's, and its conduction-band bottom 0.08 eV above r²SCAN+rVV10's, whose gap is 1.38 eV with the supercell's settings. These values leave out spin–orbit coupling, which narrows the ground state's gap by 0.51 eV. Unless it is said below, a deep level stays put while those edges move, so its depth changes by that edge's shift.", "The level (+4/+2) takes more than one electron at once, but there the charge +3 lies 0.03 eV higher, so near that a negative U isn't shown. The level (+2/0) takes more than one electron at once (negative U), and there the charge +1 lies 0.56 eV higher. The level (0/−2) takes more than one electron at once (negative U), and there the charge −1 lies 0.39 eV higher.", "At a charge of −2, it has 3 Bi at 2.77 to 2.79 Å, 1 Se at 2.80 Å and 2 S at 2.95 Å. At a charge of 0, it has 1 S at 2.18 Å, and one S atom has moved 1.7 Å away from it. At a charge of +2, it has 1 S at 2.31 Å, and one S atom has moved 1.9 Å away from it. At a charge of +4, it has 2 S at 2.16 to 2.25 Å and 1 Se at 2.43 Å, and one S atom has moved 0.8 Å off its site.", "These energies put the crystal 11 meV per atom above its competing phases of other formulas, which is within the functional's error, so it is taken as level with them, which narrows the chemical potentials' range or fixes them.", "At a charge of −2 the defect can capture a hole from the valence-band top, which frees 1.07 eV. The atoms then move, by 4.9 amu^½ Å in mass-weighted distance, and give 0.41 eV to phonons, so the emission peaks at 0.65 eV. Of that relaxation, 0.08 eV is the correction for the cell's size, mostly for the ions' polarisation beyond it. The motion and its forces are only those within the cell. By the forces that set off that motion, the phonons' mean energy is 17 meV, and so the Huang–Rhys factor is 24. That makes the band 0.20 eV wide at half its height in the cold, and 0.35 eV at 300 K. The two states' parabolas cross 0.26 eV up, which is the classical barrier to capture without light. Any error in HSE06's gap passes into these energies. This capture is at the level (−1/−2), 1.07 eV above the valence-band top and 0.61 eV below the conduction-band bottom. That isn't among the levels above, since the state at a charge of −1 misses being stable by 0.39 eV where it comes nearest. In that state, with one unpaired electron and 57% of the atoms' spin on two Se and one Bi, it has 1 Se at 2.53 Å, 3 Bi at 2.81 to 3.06 Å and 2 S at 3.01 Å. Stiff modes rule the phonons' mean energy, so the Huang–Rhys factor is a lower bound. In our tests in GaN, this method's emission peaks were 0.15 to 0.9 eV too low.", "That near the valence-band top, and at so high a charge, (+4/+2) may not lie in the gap at all, given the error of the correction for the cell's size. That near the conduction-band bottom, and at so high a charge, (0/−2) may not lie in the gap at all, given the error of the correction for the cell's size. The search stops at a charge of +4, though the defect has more electrons to lose. So a level may be missing, and the formation energy too high where the Fermi level is low.", "With the Fermi level less than 0.24 eV above the valence-band top its energy is below zero, so it would form until it had pushed the Fermi level back."]}, "run_times": {"this_property": ["Our DFT code, r²SCAN single point, 2 runs (20 atoms): 25 s (20 k-points) and 49 s (84 k-points) on 4 vCPUs (AMD EPYC).", "Our DFT code, r²SCAN single point with band energies, 2 runs (20 atoms, 20 k-points): 19 s (bands at 18 k-points) and 28 s (bands at 59 k-points) on 16 vCPUs (AMD EPYC).", "Our DFT code, r²SCAN single point with band energies, 2 runs (20 atoms): 31 s (20 k-points, bands at 7 k-points) and 41 s (63 k-points, bands at 4 k-points) on 4 vCPUs (AMD EPYC).", "Our DFT code, HSE06 single point with band energies (20 atoms, 32 k-points, bands at 3 k-points): 3.5 min on 32 vCPUs (AMD EPYC).", "Our DFT code, r²SCAN DFPT Γ-point phonons, permittivity and Born charges with their ground state (20 atoms, 40 k-points, further k-points of its own for the field's response): 5.7 min on 16 vCPUs (AMD EPYC).", "pydefect, finite-size charge corrections, 34 runs: 2 to 4 s each on 4 vCPUs, summing to 1.7 min.", "Its runs, timed or not, include those on the perfect crystal, and any on an element, but not those behind its hull of competing phases."]}}